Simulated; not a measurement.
{"formula": "ScHfPd4Si2", "space_group": "Amm2", "property": "Bader charges", "method": {"name": "r²SCAN, with Bader's analysis of the density", "program": "our DFT code", "known_error": "In our tests on over 100 crystals, our DFT code's and VASP's mean charges of an element differed by 0.01 e in the median, and by about 0.3 e at most, in perchlorates, where our DFT code's match a calculation with all the electrons."}, "notes": ["A Bader charge is not an oxidation state: in a salt it's usually smaller, and in an alloy it also counts how the atoms share the space.", "Our own script averages the atoms' charges, and gives any maximum of the density on a bond between two like atoms of a non-metal or metalloid to those atoms.", "Electrons between the atoms, as in an electride, count as an atom's unless the density has a maximum there.", "The values leave out spin–orbit coupling."], "structure": {"cell": {"a": 6.981, "b": 3.733, "c": 9.72}, "sites": [["Sc", "2a", 0, 0, 0], ["Hf", "2b", 0.5, 0, 0.1053], ["Pd", "4c", 0.1992, 0, 0.6927], ["Pd", "4c", 0.3029, 0, 0.4125], ["Si", "2a", 0, 0, 0.2845], ["Si", "2b", 0.5, 0, 0.8211]], "relaxed_in": "r²SCAN", "starting_structure": "a calculated one from the Open Quantum Materials Database"}, "values": {"mean_charges_e": {"Sc": 1.65, "Hf": 1.78, "Pd": -0.93, "Si": 0.15}, "mean_basin_volumes_Å3": {"Sc": 10.7, "Hf": 13.8, "Pd": 19.0, "Si": 13.1}}, "ground_state": {"method": "r²SCAN", "program": "our DFT code", "energy_above_hull_meV_per_atom": 44, "magnetic_order": "none"}, "run_times": {"this_property": ["Our DFT code, r²SCAN single point with Bader charges (8 atoms, 750 k-points): 92 s on 4 vCPUs (Intel Xeon)."]}}